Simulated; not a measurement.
{"formula": "Ba3Sr2CaO6", "space_group": "C2/m", "property": "electric field gradients and quadrupole couplings", "method": {"name": "r²SCAN", "program": "dft", "known_error": "In our tests on 74 crystals, 83 quadrupole couplings of various elements lay typically 10% from the measured ones, and within 25% four times in five, though small ones can be far off."}, "notes": ["The gradients are for atoms at rest. Vzz is the tensor's principal value of largest size. A coupling is the size of eQVzz/h, for the isotope's tabulated quadrupole moment Q (Stone, IAEA, INDC(NDS)-0833, 2021). A site's number counts its element's sites in the structure's order.", "The remaining notes are on the crystal's structure and ground state.", "The gap in r²SCAN is typically 20 to 30% too narrow, by our tests."], "values": {"sites": {"Ba1": {"Vzz_1e21_V_per_m2": -11.8, "asymmetry": 0.1, "isotope": "137Ba", "quadrupole_coupling_size_MHz": 67.4, "highest_NQR_line_MHz": 33.8}, "Ba2": {"Vzz_1e21_V_per_m2": -10.1, "asymmetry": 0.08, "isotope": "137Ba", "quadrupole_coupling_size_MHz": 57.7, "highest_NQR_line_MHz": 28.9}, "Sr": {"Vzz_1e21_V_per_m2": 4.35, "asymmetry": 0.02, "isotope": "87Sr", "quadrupole_coupling_size_MHz": 32.1, "highest_NQR_line_MHz": 5.35}, "Ca": {"Vzz_1e21_V_per_m2": 0.82, "asymmetry": 0.19, "isotope": "43Ca", "quadrupole_coupling_size_MHz": 0.809, "highest_NQR_line_MHz": 0.173}, "O1": {"Vzz_1e21_V_per_m2": 0.97, "asymmetry": 0.28, "Vzz_axis": "along its bonds to Ba and Ca", "isotope": "17O", "quadrupole_coupling_size_MHz": 0.6, "highest_NQR_line_MHz": 0.177}, "O2": {"Vzz_1e21_V_per_m2": 0.99, "asymmetry": 0.17, "Vzz_axis": "along its bonds to Ba and Ca", "isotope": "17O", "quadrupole_coupling_size_MHz": 0.615, "highest_NQR_line_MHz": 0.183}}}, "structure": {"cell": {"a": 6.465, "b": 11.194, "c": 6.517, "beta": 109.3}, "sites": [["Ba", "2a", 0, 0, 0], ["Ba", "4g", 0, 0.3344, 0], ["Sr", "4h", 0, 0.167, 0.5], ["Ca", "2d", 0, 0.5, 0.5], ["O", "4i", 0.2537, 0, 0.7302], ["O", "8j", 0.2376, 0.3387, 0.7288]], "relaxed_in": "r²SCAN", "starting_structure": "a calculated one from the Alexandria database"}, "ground_state": {"method": "r²SCAN", "program": "dft", "energy_above_hull_meV_per_atom": 54, "magnetic_order": "none"}, "notes_on_the_results": {"notes": ["By Löwdin's projections, O1's p orbital along the axis of Vzz holds 1.66 electrons, and the two across it 1.67 each on average; O2's p orbital along the axis of Vzz holds 1.66 electrons, and the two across it 1.67 each on average. These counts move charge from anions to cations, so they compare only between sites with like neighbours, and to about 0.03 electron. In our tests an imbalance of under 0.2 electron followed the gradient poorly."]}, "run_times": {"this_property": ["r²SCAN single point with electric field gradients (12 atoms, 192 k-points): 14 s on 4 vCPUs (AMD EPYC).", "r²SCAN single point (12 atoms, 192 k-points): 24 s on 4 vCPUs (AMD EPYC).", "Together these used 2.5 vCPU-minutes."]}}